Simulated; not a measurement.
{"formula": "Na4BaSi2Se6", "space_group": "C2", "property": "electric field gradients and quadrupole couplings", "method": {"name": "r²SCAN+rVV10", "program": "dft", "known_error": "In our tests on 74 crystals, 83 quadrupole couplings of various elements lay typically 10% from the measured ones, and within 25% four times in five, though small ones can be far off."}, "notes": ["The gradients are for atoms at rest. Vzz is the tensor's principal value of largest size. A coupling is the size of eQVzz/h, for the isotope's tabulated quadrupole moment Q (Stone, IAEA, INDC(NDS)-0833, 2021). A site's number counts its element's sites in the structure's order.", "The remaining notes are on the crystal's structure and ground state.", "The gap in r²SCAN+rVV10 is typically 20 to 30% too narrow, by our tests."], "structure": {"cell": {"a": 7.19, "b": 12.398, "c": 7.962, "beta": 107.83}, "sites": [["Na", "2a", 0, 0, 0], ["Na", "2a", 0, 0.3192, 0], ["Na", "2a", 0, 0.6563, 0], ["Na", "2b", 0, 0.4909, 0.5], ["Ba", "2b", 0, 0.1584, 0.5], ["Si", "4c", 0.0506, 0.8259, 0.6555], ["Se", "4c", 0.2176, 0.836, 0.2498], ["Se", "4c", 0.2196, 0.6691, 0.752], ["Se", "4c", 0.2502, 0.9712, 0.7544]], "relaxed_in": "r²SCAN+rVV10", "starting_structure": "a calculated one from the Open Quantum Materials Database"}, "values": {"sites": {"Na1": {"Vzz_1e21_V_per_m2": -0.25, "asymmetry": 0.55, "Vzz_axis": "at 73° to its shortest bond (to Se)", "isotope": "23Na", "quadrupole_coupling_size_MHz": 0.625, "highest_NQR_line_MHz": 0.328}, "Na2": {"Vzz_1e21_V_per_m2": 1.16, "asymmetry": 0.3, "Vzz_axis": "towards a neighbouring Se", "isotope": "23Na", "quadrupole_coupling_size_MHz": 2.92, "highest_NQR_line_MHz": 1.48}, "Na3": {"Vzz_1e21_V_per_m2": -0.98, "asymmetry": 0.13, "Vzz_axis": "towards a neighbouring Se", "isotope": "23Na", "quadrupole_coupling_size_MHz": 2.45, "highest_NQR_line_MHz": 1.23}, "Na4": {"Vzz_1e21_V_per_m2": -0.22, "asymmetry": 0.33, "Vzz_axis": "at 45° to its shortest bond (to Se)", "isotope": "23Na", "quadrupole_coupling_size_MHz": 0.543, "highest_NQR_line_MHz": 0.276}, "Ba": {"Vzz_1e21_V_per_m2": -1.51, "asymmetry": 0.78, "isotope": "137Ba", "quadrupole_coupling_size_MHz": 8.64, "highest_NQR_line_MHz": 4.74}, "Si": {"Vzz_1e21_V_per_m2": -2.97, "asymmetry": 0.17}, "Se1": {"Vzz_1e21_V_per_m2": 27.2, "asymmetry": 0.09}, "Se2": {"Vzz_1e21_V_per_m2": 26.6, "asymmetry": 0.13}, "Se3": {"Vzz_1e21_V_per_m2": 26.9, "asymmetry": 0.11}}}, "ground_state": {"method": "r²SCAN+rVV10", "program": "dft", "energy_above_hull_meV_per_atom": 0, "magnetic_order": "none"}, "run_times": {"this_property": ["r²SCAN+rVV10 single point with electric field gradients (13 atoms, 108 k-points): 8 s on 16 vCPUs (AMD EPYC)."]}}